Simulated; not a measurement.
{"formula": "Tl4PbPu3O12", "space_group": "Im-3m", "property": "relaxed structure and formation energy", "method": {"name": "r²SCAN", "program": "dft", "known_error": "On compounds of Pa to Cm in our tests, with or without rVV10, it missed over 50 measured formation enthalpies by 0.07 to 0.08 eV per atom and 147 volumes by 2.2% on average."}, "notes": ["A learned potential took the relaxation's first steps, and DFT finished it. No distortion of lower symmetry was looked for, except any that an order of spins or orbitals brings, so the crystal may be unstable against one.", "The values with spin–orbit coupling rest on a further run, with no atom moved and the spins started along c. All the others leave it out. With Pa to Cm we haven't tested the coupling's effect on the formation energy against measurement, and it can differ much between functionals and between programs.", "The hull is built from a list of measured and predicted phases of these elements, in the same method. Most of those were relaxed by a learned potential and then loosely by DFT, which in a few left the potential's cell as it was.", "In our tests the cohesive energies of Th to Cm missed by up to 1 eV per atom.", "Without spin–orbit coupling, which lowers free atoms of Tl, Pb, Bi and Po, the cohesive energy is too high.", "The density takes Pu's mass number as 244.", "A label such as O1 counts that element's sites, in the structure's order.", "The formation energy is relative to hcp Tl, fcc Pb, distorted δ-Pu (not its usual form, antiferromagnetic in r²SCAN, unlike the real metal) and O₂ molecules.", "Our list of phases has no other structure of this formula, so none was compared.", "A partly filled 5f shell has several states in r²SCAN, and a calculation can end in one that is up to 0.1 eV per atom above the lowest, with another gap and another ranking of the magnetic orders.", "The moments on plutonium are the spins alone, without the orbital moment, which opposes the spin and is usually as large or larger. The real moments on plutonium, and their order, may be quite different, or they may vanish.", "Plutonium has no stable isotope, so this crystal is radioactive.", "Its two gaps alone don't show whether spin–orbit coupling has inverted the bands.", "With spin–orbit coupling a gap in r²SCAN is usually too narrow, unless the bands are inverted, so it needn't be nearer the real one than the gap without.", "r²SCAN can choose the wrong magnetic order, or give one to a crystal that really has none."], "structure": {"cell": {"a": 8.699}, "sites": [["Tl", "8c", 0.25, 0.25, 0.25], ["Pb", "2a", 0, 0, 0], ["Pu", "6b", 0, 0.5, 0.5], ["O", "12d", 0.25, 0, 0.5], ["O", "12e", 0.2822, 0, 0]], "relaxed_in": "r²SCAN", "before_relaxation": {"source": "a calculated one from the Alexandria database", "space_group": "Im-3m", "cell": {"a": 8.782}, "sites": [["Tl", "8c", 0.25, 0.25, 0.25], ["Pb", "2a", 0, 0, 0], ["Pu", "6b", 0, 0.5, 0.5], ["O", "12d", 0.25, 0, 0.5], ["O", "12e", 0.2812, 0, 0]]}}, "values": {"formation_energy_eV_per_atom": -1.99, "energy_above_hull_meV_per_atom": 92, "cohesive_energy_eV_per_atom": 4.74, "band_gap_eV": 0.43, "density_g_per_cm3": 9.83, "volume_Å3_per_atom": 16.45, "magnetic_order": "ferromagnetic", "kind_of_order_is_decided_in_this_method": true, "net_moment_μB_per_formula_unit": 6.0, "formation_energy_with_spin_orbit_eV_per_atom": -2.001, "band_gap_with_spin_orbit_eV": 0.18, "dimensions_of_bonding": 3, "is_polar": false, "nearest_neighbours_Å": {"Pu–O": 1.89, "Pb–O": 2.45, "Tl–O": 3.08}, "neighbours": {"Tl": "12 O (6 at 3.08 and 6 at 3.09 Å) [TlO₁₂ cuboctahedron]", "Pb": "6 O at 2.45 Å [PbO₆ octahedron]", "Pu": "6 O (2 at 1.89 and 4 at 2.17 Å, the nearest two 180° apart) [PuO₆ octahedron, uneven bonds]", "O1": "2 Pu at 2.17 Å (180° apart) and 4 Tl at 3.08 Å", "O2": "1 Pu at 1.89 Å, 1 Pb at 2.45 Å and 4 Tl at 3.09 Å"}, "shortest_distances_of_other_pairs_Å": {"Tl–Pb": 3.77, "Tl–Pu": 3.77}, "lowest_mixture_of_other_formulas": [{"formula": "PuO2", "space_group": "Fm-3m", "share_of_atoms": 0.45, "formation_energy_eV_per_atom": -3.581, "structure_is_from": "the Materials Project"}, {"formula": "Tl2O3", "space_group": "Ia-3", "share_of_atoms": 0.333, "formation_energy_eV_per_atom": -0.783, "structure_is_from": "the Materials Project"}, {"formula": "Tl4O3", "space_group": "P2_1/m", "share_of_atoms": 0.117, "formation_energy_eV_per_atom": -0.727, "structure_is_from": "the Materials Project"}, {"formula": "PbO", "space_group": "P4/nmm", "share_of_atoms": 0.1, "formation_energy_eV_per_atom": -1.248, "structure_is_from": "the Materials Project"}], "energy_above_that_mixture_meV_per_atom": 92}, "notes_on_the_results": {"notes": ["Through its 12 O, Tl shares faces with 6 Tl, 2 Pb and 6 Pu, and corners with 12 Tl. Through its 6 O, Pb shares faces with 8 Tl, and corners with 6 Pu. Through its 6 O, Pu shares faces with 8 Tl, and corners with 2 Pb and 4 Pu (Pu–O–Pu 180°).", "Whether the band gap is direct is left open, since the calculated cell is nearly 4 copies of a smaller one, whose bands it folds together. r²SCAN puts the filled 5f levels of plutonium too high and the empty ones too low, so the real gap may be much wider than r²SCAN's, as it was by 1.5 to 2 eV in our tests of three dioxides."]}, "run_times": {"relaxation_and_ground_state": ["The learned potential PET-OMat, first guess at the structure, which DFT may not use (20 atoms): 8 s on 4 vCPUs (Intel Xeon).", "r²SCAN single point, 5 runs (20 atoms): from 28 s (4×4×4 k-mesh, light settings) to 51 s (4×4×4 k-mesh, spin-polarised, light settings) on 4 vCPUs (Intel Xeon), summing to 3.3 min.", "r²SCAN single point, 14 runs (spin-polarised): from 16 s (40 atoms, 32 k-points, light settings) to 17 min (40 atoms, 128 k-points) on 16 vCPUs, summing to 52 min.", "r²SCAN relaxation (20 atoms, 4×4×4 k-mesh, spin-polarised, 5 steps): 51 s on 16 vCPUs (Intel Xeon).", "r²SCAN single point with band energies, 4 runs (20 atoms, spin-polarised): from 13 s (32 k-points, bands at 15 k-points) to 52 s (256 k-points, bands at 40 k-points) on 16 vCPUs (Intel Xeon), summing to 2.5 min.", "r²SCAN+SOC single point with band energies, 2 runs (20 atoms, 32 k-points): 3.0 min (bands at 15 k-points) and 8.3 min (with a search for the band edges over many further k-points) on 16 vCPUs (Intel Xeon).", "Together these used 18 vCPU-hours."]}}